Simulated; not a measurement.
{"formula": "TlBa2PrCu2O7", "space_group": "P4/mmm", "property": "infrared spectrum", "method": {"name": "r²SCAN, from the harmonic vibrations at Γ and the Born charges, with those charges from Berry phases, and with the electronic permittivity in HSE06", "program": "our DFT code", "known_error": "In our tests of r²SCAN on 200 measured infrared and Raman lines of 41 crystals, half of the frequencies were within 1.6% and nine in ten within 7%, soft ones worst, but no intensity was compared with a measurement; none of those tests used our PAW files with 4f in the core or was on a magnet."}, "notes": ["In our tests HSE06's electronic permittivity was 5% below the measured one in MnO, and 7 to 25% below PBEsol+U's in four oxides.", "By symmetry, the optical modes are 4A1g + B1g + 5Eg, seen in Raman spectra alone; 6A2u + 7Eu, seen in infrared spectra alone; and B2u, seen in neither.", "Only a few kinds of bond are examined in naming a mode's motion, so it may also stretch others.", "The lines are at their harmonic, transverse frequencies, and a negative one is imaginary. Stability away from Γ wasn't calculated. Intensities are areas, averaged over directions and for a mole of the formula as it's written. A relative one has the largest as 100, and is null where symmetry forbids the line. Brackets give the direction of the field that is absorbed. Only the main shares of the kinetic energy are given.", "The values leave out spin–orbit coupling.", "The remaining notes are on the crystal's structure and ground state.", "Pr is calculated as trivalent, with its 4f electrons held in the core, so their moment and levels are left out. Its PAW file is pslibrary's, regenerated with an added f projector that was set by agreement with VASP.", "Pr's filled 4f level can really lie above the anions' bands, and narrow the gap greatly.", "The ground state's values with spin–orbit coupling are our DFT code's without it, plus the changes that VASP finds in r²SCAN, since our DFT code can't add it with our PAW files that hold 4f electrons in the core.", "r²SCAN can choose the wrong magnetic order, or give one to a crystal that really has none."], "caution": "Some of these results are doubtful; see the notes after them.", "values": {"infrared_active_lines": 13, "strongest_line_cm-1": null, "as_calculated_for_the_unstable_structure": {"strongest_line_cm-1": 534, "its_intensity_km_per_mol": 1980, "total_intensity_km_per_mol": 8911, "highest_polar_longitudinal_frequency_cm-1": 606, "lines": [{"frequency_cm-1": -152, "symmetry": "Eu (⊥ c)", "relative_intensity": 75, "raman_active": false, "kinetic_energy": "O 81%, Tl 19%"}, {"frequency_cm-1": 61, "symmetry": "Eu (⊥ c)", "relative_intensity": 1, "raman_active": false, "kinetic_energy": "Tl 36%, Pr 31%, O 16%"}, {"frequency_cm-1": 69, "symmetry": "Eg", "relative_intensity": null, "raman_active": true, "kinetic_energy": "Ba 87%"}, {"frequency_cm-1": 82, "symmetry": "A2u (∥ c)", "relative_intensity": 0, "raman_active": false, "kinetic_energy": "Tl 36%, Cu 33%, Pr 16%"}, {"frequency_cm-1": 98, "symmetry": "Eu (⊥ c)", "relative_intensity": 8, "raman_active": false, "kinetic_energy": "Ba 60%, Tl 20%"}, {"frequency_cm-1": 128, "symmetry": "A1g", "relative_intensity": null, "raman_active": true, "kinetic_energy": "Cu 94%"}, {"frequency_cm-1": 141, "symmetry": "Eg", "relative_intensity": null, "raman_active": true, "kinetic_energy": "Cu 71%, O 20%"}, {"frequency_cm-1": 141, "symmetry": "A2u (∥ c)", "relative_intensity": 10, "raman_active": false, "kinetic_energy": "Ba 57%, Tl 25%"}, {"frequency_cm-1": 142, "symmetry": "A1g", "relative_intensity": null, "raman_active": true, "kinetic_energy": "Ba 95%"}, {"frequency_cm-1": 165, "symmetry": "Eu (⊥ c)", "relative_intensity": 15, "raman_active": false, "kinetic_energy": "Cu 46%, Pr 40%"}, {"frequency_cm-1": 190, "symmetry": "A2u (∥ c)", "relative_intensity": 1, "raman_active": false, "kinetic_energy": "Pr 50%, Cu 37%"}, {"frequency_cm-1": 219, "symmetry": "B2u", "relative_intensity": null, "raman_active": false, "kinetic_energy": "O 100%"}, {"frequency_cm-1": 231, "symmetry": "Eg", "relative_intensity": null, "raman_active": true, "kinetic_energy": "O 96%"}, {"frequency_cm-1": 249, "symmetry": "Eu (⊥ c)", "relative_intensity": 35, "raman_active": false, "kinetic_energy": "O 96%"}, {"frequency_cm-1": 311, "symmetry": "A2u (∥ c)", "relative_intensity": 91, "raman_active": false, "kinetic_energy": "O 81%"}, {"frequency_cm-1": 319, "symmetry": "B1g", "relative_intensity": null, "raman_active": true, "kinetic_energy": "O 100%"}, {"frequency_cm-1": 348, "symmetry": "Eu (⊥ c)", "relative_intensity": 95, "raman_active": false, "kinetic_energy": "O 86%"}, {"frequency_cm-1": 384, "symmetry": "Eg", "relative_intensity": null, "raman_active": true, "kinetic_energy": "O 89%"}, {"frequency_cm-1": 415, "symmetry": "A2u (∥ c)", "relative_intensity": 1, "raman_active": false, "kinetic_energy": "O 96%"}, {"frequency_cm-1": 425, "symmetry": "A1g", "relative_intensity": null, "raman_active": true, "kinetic_energy": "O 97%"}, {"frequency_cm-1": 462, "symmetry": "A1g", "relative_intensity": null, "raman_active": true, "kinetic_energy": "O 98%", "motion": "stretches Tl–O"}, {"frequency_cm-1": 532, "symmetry": "Eg", "relative_intensity": null, "raman_active": true, "kinetic_energy": "O 89%", "motion": "stretches Cu–O"}, {"frequency_cm-1": 534, "symmetry": "Eu (⊥ c)", "relative_intensity": 100, "raman_active": false, "kinetic_energy": "O 88%", "motion": "stretches Cu–O"}, {"frequency_cm-1": 541, "symmetry": "A2u (∥ c)", "relative_intensity": 18, "raman_active": false, "kinetic_energy": "O 87%", "motion": "stretches Tl–O"}]}}, "structure": {"cell": {"a": 3.892, "c": 12.68}, "sites": [["Tl", "1a", 0, 0, 0], ["Ba", "2h", 0.5, 0.5, 0.2034], ["Pr", "1d", 0.5, 0.5, 0.5], ["Cu", "2g", 0, 0, 0.3638], ["O", "1c", 0.5, 0.5, 0], ["O", "2g", 0, 0, 0.1636], ["O", "4i", 0, 0.5, 0.3771]], "relaxed_in": "r²SCAN", "starting_structure": "a calculated one from the Open Quantum Materials Database"}, "ground_state": {"method": "r²SCAN", "program": "our DFT code", "energy_above_hull_meV_per_atom": 0, "magnetic_order_without_4f_moments": "antiferromagnetic"}, "notes_on_the_results": {"notes": ["The second strongest line, at 348 cm⁻¹, is 95% as strong as the strongest, so a small error could make them change places. No line or strength counts as a value, since the structure is unstable.", "The Born charges, as means over directions and each element's atoms, are 3.14 for Tl, 2.71 for Ba, 4.26 for Pr, 2.00 for Cu and −2.40 for O. A line's dipole needn't follow from the mean Born charges, since their principal values run from 0.84 to 2.58 for Cu and from −3.16 to −2.04 for O.", "An imaginary frequency means that in r²SCAN the crystal would distort along that vibration. Moving the atoms along the vibration at 152i cm⁻¹ would lower the space group to Amm2 or Pmm2, or further, depending on how its components are combined.", "The remaining notes are on the crystal's structure and ground state.", "Without a U, the gap in r²SCAN of a compound with moments on an open d shell can be several times too narrow."]}, "run_times": {"this_property": ["Our DFT code, r²SCAN finite-difference Γ-point phonons with their ground state (26 atoms, 100 k-points, spin-polarised): 40 min on 16 vCPUs (Intel Xeon).", "Our DFT code, r²SCAN single point with Berry-phase polarisation, 19 runs (26 atoms, 147 k-points, spin-polarised): 23 s to 2.8 min each on 16 vCPUs, summing to 22 min.", "Our DFT code, HSE06 single point (26 atoms, 32 k-points, spin-polarised): 13 min on 16 vCPUs (Intel Xeon).", "Our DFT code, HSE06 DFPT permittivity and Born charges with their ground state (26 atoms, 32 k-points, spin-polarised): 72 min on 32 vCPUs (Intel Xeon).", "Together these used 58 vCPU-hours."]}}